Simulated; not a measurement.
{"series": "Knocking Zn, kicked with any ligands of its own, off amorphous InGaZnO₄, along the normal", "what_changes": "the face and its ending, and with them the slab", "about": "These values are gathered from the members' own records, and the series may have further members that aren't given here. A pair of members is compared in the methods that have both. The methods disagree on it if two put it in opposite orders, each by more than any stated margin, and it's otherwise too close to tell if one is within that margin. Signs are counted likewise. A percentage is null where the mean size is within the margin. Agreement between methods doesn't show that they're right.", "quantities": [{"quantity": "the least kick that takes it off, in eV", "methods_and_checks": ["Molecular dynamics in r²SCAN in VASP, on few k-points, with each threshold found to within 3%. Where surfaces are compared, each has one site, chosen for its few bonds to the host, and beside a foreign atom if any is. It needn't be the easiest site. A group's atoms all get the same velocity, and the threshold for a recoil of just one of them could be quite different. A sample was searched again in other functionals. Three thresholds in r²SCAN were checked against electron-beam damage. A threshold's largest part is the energy to free an atom, which was checked by 24 elements' cohesive energies, without zero-point or spin–orbit terms. In r²SCAN those are a mean of 0.36 eV (6%) off, and the differences between elements 0.51 eV (25%), of which 94% have the right sign. The three thresholds meet the marks that were set beforehand, and those differences miss theirs, of 20%. Neither check has a surface of this sort, so it's unchecked."], "members": [{"member": "a rearranged form of amorphous InGaZnO₄ with OH: Zn from atom 78, with 4 bonds to O", "note": "ZnO(OH) leaves. Its own record lists doubts.", "r²SCAN": 14.6}, {"member": "bare amorphous InGaZnO₄: Zn from atom 72, with 3 bonds to O", "r²SCAN": 11.3}]}, {"quantity": "the frozen removal energy, in eV", "methods_and_checks": ["In VASP, on few k-points. The energy to take the kicked atoms far away with every atom frozen, theirs and the slab's, as single points on the r²SCAN structure. The slab and the free atoms are each neutral, and each the lowest that a few starting spins led to. The other methods start from r²SCAN's electronic states, and only rVV10 has long-range dispersion. Nothing relaxes, so it's more than a desorption energy. It can't be measured."], "members": [{"member": "a rearranged form of amorphous InGaZnO₄ with OH: Zn from atom 78, with 4 bonds to O", "note": "Its own record lists doubts.", "r²SCAN": 8.35, "r²SCAN+rVV10": 8.55, "PBEsol": 8.04, "RPBE": 6.5, "HSE06": 8.38}, {"member": "bare amorphous InGaZnO₄: Zn from atom 72, with 3 bonds to O", "r²SCAN": 6.97, "r²SCAN+rVV10": 7.17, "PBEsol": 6.81, "RPBE": 5.42, "HSE06": 6.95}], "agreement": {"margin": 0.1, "all methods": {"on_each_member's_sign": {"agree": 2, "disagree": 0}, "on_each_pair's_order": {"agree": 1, "disagree": 0}}, "r²SCAN+rVV10 against r²SCAN": {"on_each_member's_sign": {"agree": 2, "disagree": 0}, "on_each_pair's_order": {"agree": 1, "disagree": 0}, "mean_difference": 0.2, "mean_absolute_difference_as_percent_of_the_mean_size": 2.6, "mean_absolute_difference_in_changes_between_members_as_percent_of_their_mean_size": 0.0}, "PBEsol against r²SCAN": {"on_each_member's_sign": {"agree": 2, "disagree": 0}, "on_each_pair's_order": {"agree": 1, "disagree": 0}, "mean_difference": -0.235, "mean_absolute_difference_as_percent_of_the_mean_size": 3.1, "mean_absolute_difference_in_changes_between_members_as_percent_of_their_mean_size": 10.9}, "RPBE against r²SCAN": {"on_each_member's_sign": {"agree": 2, "disagree": 0}, "on_each_pair's_order": {"agree": 1, "disagree": 0}, "mean_difference": -1.7, "mean_absolute_difference_as_percent_of_the_mean_size": 22.2, "mean_absolute_difference_in_changes_between_members_as_percent_of_their_mean_size": 21.7}, "HSE06 against r²SCAN": {"on_each_member's_sign": {"agree": 2, "disagree": 0}, "on_each_pair's_order": {"agree": 1, "disagree": 0}, "mean_difference": 0.005, "mean_absolute_difference_as_percent_of_the_mean_size": 0.3, "mean_absolute_difference_in_changes_between_members_as_percent_of_their_mean_size": 3.6}}}]}